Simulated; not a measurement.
{"material": "amorphous Fe₄₅B₂₇Co₁₅Ta₁₃", "nominal_atomic_percent": {"B": 27.0, "Co": 15.0, "Fe": 45.0, "Ta": 13.0}, "how_its_cells_were_made": "The learned potential PET-OMat-S 1.0 cooled 4 melts of about 100 atoms (starting temperature 3700 to 4400 K) at 100 to 120 K/ps, with its pressure corrected to DFT's, to 45% of their starting temperature, and then to 300 K in a few ps. VASP, in r²SCAN at one k-point, with collinear spin from a ferromagnetic start, then relaxed each glass's atoms and volume at 0 K. So fast a quench leaves more disorder than a real glass has, and the composition may really crystallise or unmix.", "cell": "Number 1 of 4. One cell's values scatter about the glass's.", "atoms_in_the_cell": {"B": 26, "Co": 15, "Fe": 44, "Ta": 13}, "structure": {"method": "A learned potential's quench, relaxed in r²SCAN by VASP.", "cubic_cell_side_angstrom": 10.201, "positions_angstrom": {"B": [[1.42, 9.54, 7.67], [8.89, 3.88, 3.35], [10.01, 0.37, 2.31], [5.65, 9.22, 4.35], [2.91, 2.04, 8.09], [7.77, 5.97, 2.47], [1.04, 6.95, 6.52], [0.45, 2.07, 2.15], [2.63, 8.74, 1.49], [8.48, 9.05, 9.96], [6.09, 5.22, 5.27], [2.06, 2.21, 6.59], [3.88, 7.16, 9.19], [2.1, 1.47, 3.25], [4.98, 0.41, 3.43], [6.89, 1.81, 5.91], [9.77, 8.38, 2.79], [3.55, 6.41, 3.81], [1.38, 7.83, 7.89], [3.25, 4.33, 0.63], [6.64, 7.16, 1.85], [8.41, 7.87, 6.07], [6.34, 3.51, 0.44], [4.69, 0.64, 0.35], [9.64, 4.44, 4.8], [1.5, 0.7, 1.75]], "Co": [[4.92, 4.01, 1.68], [9.88, 2.38, 4.46], [0.14, 8.99, 9.11], [0.99, 0.69, 5.46], [2.92, 5.37, 9.26], [7.81, 5.28, 4.37], [0.62, 9.1, 1.2], [2.83, 0.43, 6.97], [2.25, 2.86, 4.75], [3.16, 8.69, 8.19], [8.16, 8.09, 8.2], [6.76, 1.71, 7.87], [9.29, 2.89, 8.5], [3.27, 0.42, 4.58], [3.53, 0.33, 2.01]], "Fe": [[0.03, 7.91, 4.82], [1.6, 3.27, 9.3], [2.32, 2.65, 1.4], [3.01, 4.67, 2.81], [4.08, 2.39, 3.36], [10.1, 1.2, 0.26], [8.61, 1.89, 2.54], [5.74, 9.01, 2.16], [0.72, 3.93, 2.95], [6.67, 7.81, 10.14], [8.11, 9.73, 1.7], [1.9, 7.54, 10.03], [8.2, 5.74, 8.61], [9.33, 6.03, 6.15], [6.58, 10.14, 9.82], [1.64, 7.15, 2.64], [0.41, 3.49, 6.54], [8.86, 1.48, 6.34], [0.67, 1.25, 7.93], [5.61, 4.14, 6.93], [4.16, 4.58, 4.95], [5.91, 1.63, 1.78], [7.16, 3.71, 8.84], [3.0, 4.02, 7.15], [8.02, 3.88, 6.46], [6.95, 0.58, 3.99], [4.32, 8.87, 0.1], [7.74, 1.94, 0.23], [7.36, 3.89, 2.1], [4.8, 0.33, 8.31], [1.4, 9.54, 3.44], [9.79, 6.04, 3.21], [9.77, 9.31, 6.72], [5.54, 8.06, 8.06], [4.42, 9.15, 6.11], [2.1, 8.6, 5.77], [5.23, 7.24, 5.02], [5.65, 5.75, 3.21], [9.24, 10.1, 4.24], [6.91, 6.51, 6.63], [8.62, 0.41, 8.55], [3.74, 8.49, 3.47], [1.39, 5.32, 1.01], [6.98, 5.56, 0.63]], "Ta": [[6.95, 9.61, 6.35], [0.6, 5.71, 8.42], [9.26, 7.09, 0.81], [4.59, 1.99, 6.14], [7.69, 7.89, 3.82], [1.57, 5.45, 4.99], [6.4, 3.12, 4.17], [9.47, 3.95, 0.66], [4.49, 2.7, 9.52], [2.39, 0.42, 9.76], [5.37, 5.48, 9.03], [3.51, 6.53, 6.86], [4.08, 6.63, 1.32]]}}, "density": {"method": "The volume that VASP's r²SCAN gave after the learned potential's quench.", "known_error": "Against 31 measured amorphous metals it was 3% high on average, and its root-mean-square error in a change was 9%.", "g_per_cm3": 9.35}}